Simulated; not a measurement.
{"material": "amorphous Ti₀.₆Ta₀.₄O₂.₂ on GaN", "family": "amorphous insulators on GaN and silicon carbide", "design": {"channel": "GaN", "host": "Ti", "guest": "Ta", "share": 0.4, "nitrogen": 0}, "what": "one periodic stack of amorphous Ti₀.₆Ta₀.₄O₂.₂ and GaN(0001), with two interfaces", "formula": "Ga120Ta14Ti21H18N120O86", "method": "Quenched from the melt with the learned potential PET-MAD, and partly relaxed in r²SCAN with the channel's inner planes held. The barriers use this stack's line-up, HSE06 edges for the channel, and dielectric-dependent PBE0 edges for the vibrating glass. The channel is two mirrored halves, whose backs are capped with hydrogen and face each other across a gap.", "check_against_measurements": {"summary": "Barriers for holes were compared with 18 photoemission values from three groups, mostly of simple oxides on GaN. A change of insulator within one group's values was 0.63 eV off, against 1.03 eV for predicting no change, but among the metal oxides alone it was hardly better than predicting no change. Barriers for electrons failed the same check (1.6 eV off, no better than no change), and oxynitrides, the interface's own dipole and the other properties are unchecked.", "properties": {"barrier for holes": {"bar": "missed, with an error in a change of 0.63 eV, where 0.5 was allowed and predicting no change gives 1.03", "least_change_taken_as_resolved": "0.65 eV"}}, "failed": {"barrier for electrons": "an error in a change of 1.63 eV, against a bar of 0.50 and 1.60 for predicting no change"}}, "known_limit": "Against 12 measured cases on GaN and SiC, ten of this method's conduction edges were within about 0.8 eV, as often high as low. MgO's was about 3 eV too low, and that of an oxide of Al and Ti 1.5 eV too high. So a change in the barrier for electrons between insulators was no better than predicting none.", "caveats": ["By our own rule, a cell is partly crystallised if its cations' strongest Bragg peak is over half a perfect crystal's. Glassy ones have 0.15 to 0.4 of it, and some lie between.", "The hybrid's gaps of these glasses can miss those of real films by about 2 eV either way. Silica's is 9.9 eV against a measured 8.9 (Afanas'ev and Stesmans, 2000), and MgO's barriers on GaN are 2.3 eV for holes and 0.1 for electrons, against a measured 1.2 and 2.8 (Supardan and colleagues, 2019)."], "against_photoemission": "This very pair wasn't compared. In the check's TiO₂ on GaN, the insulator's conduction edge over the channel's valence edge is 0.53 eV above one group's measured value, and the barrier for holes is 0.34 eV above one group's measured value. This design may miss by another amount.", "quench_ps": 13.8, "partly_crystallised": false, "strongest_bragg_peak_of_the_cations": 0.194, "barriers_ev": {"electrons": 0.754, "holes": 1.071}, "r2scan_gap_at_one_k_point_ev": 2.216, "largest_force_left_ev_angstrom": 0.063, "structure_from_learned_potential": {"lattice_angstrom": [[9.567, 5.524, 0.0], [-9.567, 5.524, 0.0], [0.0, 0.0, 46.633]], "sites_fractional": [["Ga", 0.9967, 0.4972, 0.6002], ["Ga", 0.1674, 0.8325, 0.6006], ["Ga", 0.9969, 0.9976, 0.601], ["Ga", 0.1584, 0.3258, 0.6034], ["Ga", 0.3341, 0.6686, 0.6028], ["Ga", 0.3323, 0.1673, 0.5985], ["Ga", 0.4999, 0.4962, 0.6031], ["Ga", 0.6655, 0.8338, 0.6028], ["Ga", 0.4978, 0.0026, 0.5989], ["Ga", 0.6648, 0.3312, 0.6027], ["Ga", 0.8314, 0.6648, 0.6013], ["Ga", 0.8283, 0.1615, 0.6], ["N", 0.1654, 0.6628, 0.5879], ["N", 0.3297, 0.0001, 0.5861], ["N", 0.1629, 0.1663, 0.587], ["N", 0.3297, 0.4962, 0.5911], ["N", 0.4994, 0.8338, 0.5877], ["N", 0.5014, 0.3335, 0.5874], ["N", 0.6639, 0.6658, 0.5886], ["N", 0.831, 0.9968, 0.5874], ["N", 0.6654, 0.1678, 0.5869], ["N", 0.8304, 0.4977, 0.5879], ["N", 0.9988, 0.8304, 0.5883], ["N", 0.9982, 0.3303, 0.5876], ["Ga", 0.1669, 0.666, 0.546], ["Ga", 0.3328, 1.0, 0.545], ["Ga", 0.1657, 0.167, 0.5457], ["Ga", 0.3327, 0.4991, 0.5473], ["Ga", 0.5003, 0.8331, 0.546], ["Ga", 0.5011, 0.334, 0.5459], ["Ga", 0.6661, 0.6667, 0.5466], ["Ga", 0.8328, 0.9992, 0.5459], ["Ga", 0.6668, 0.1676, 0.5455], ["Ga", 0.8325, 0.4993, 0.5461], ["Ga", 0.9999, 0.8329, 0.5461], ["Ga", 0.0004, 0.3328, 0.5459], ["N", 0.0, 0.5, 0.5322], ["N", 0.1667, 0.8333, 0.5322], ["N", 0.0, 0.0, 0.5322], ["N", 0.1667, 0.3333, 0.5322], ["N", 0.3333, 0.6667, 0.5322], ["N", 0.3333, 0.1667, 0.5322], ["N", 0.5, 0.5, 0.5322], ["N", 0.6667, 0.8333, 0.5322], ["N", 0.5, 0.0, 0.5322], ["N", 0.6667, 0.3333, 0.5322], ["N", 0.8333, 0.6667, 0.5322], ["N", 0.8333, 0.1667, 0.5322], ["Ga", 0.0, 0.5, 0.4903], ["Ga", 0.1667, 0.8333, 0.4903], ["Ga", 0.0, 0.0, 0.4903], ["Ga", 0.1667, 0.3333, 0.4903], ["Ga", 0.3333, 0.6667, 0.4903], ["Ga", 0.3333, 0.1667, 0.4903], ["Ga", 0.5, 0.5, 0.4903], ["Ga", 0.6667, 0.8333, 0.4903], ["Ga", 0.5, 0.0, 0.4903], ["Ga", 0.6667, 0.3333, 0.4903], ["Ga", 0.8333, 0.6667, 0.4903], ["Ga", 0.8333, 0.1667, 0.4903], ["N", 0.1667, 0.6667, 0.4765], ["N", 0.3333, 1.0, 0.4765], ["N", 0.1667, 0.1667, 0.4765], ["N", 0.3333, 0.5, 0.4765], ["N", 0.5, 0.8333, 0.4765], ["N", 0.5, 0.3333, 0.4765], ["N", 0.6667, 0.6667, 0.4765], ["N", 0.8333, 1.0, 0.4765], ["N", 0.6667, 0.1667, 0.4765], ["N", 0.8333, 0.5, 0.4765], ["N", 0.0, 0.8333, 0.4765], ["N", 1.0, 0.3333, 0.4765], ["Ga", 0.1667, 0.6667, 0.4346], ["Ga", 0.3333, 1.0, 0.4346], ["Ga", 0.1667, 0.1667, 0.4346], ["Ga", 0.3333, 0.5, 0.4346], ["Ga", 0.5, 0.8333, 0.4346], ["Ga", 0.5, 0.3333, 0.4346], ["Ga", 0.6667, 0.6667, 0.4346], ["Ga", 0.8333, 1.0, 0.4346], ["Ga", 0.6667, 0.1667, 0.4346], ["Ga", 0.8333, 0.5, 0.4346], ["Ga", 0.0, 0.8333, 0.4346], ["Ga", 1.0, 0.3333, 0.4346], ["N", 0.0, 0.5, 0.4209], ["N", 0.1667, 0.8333, 0.4209], ["N", 0.0, 0.0, 0.4209], ["N", 0.1667, 0.3333, 0.4209], ["N", 0.3333, 0.6667, 0.4209], ["N", 0.3333, 0.1667, 0.4209], ["N", 0.5, 0.5, 0.4209], ["N", 0.6667, 0.8333, 0.4209], ["N", 0.5, 0.0, 0.4209], ["N", 0.6667, 0.3333, 0.4209], ["N", 0.8333, 0.6667, 0.4209], ["N", 0.8333, 0.1667, 0.4209], ["Ga", 0.0, 0.5, 0.3789], ["Ga", 0.1667, 0.8333, 0.3789], ["Ga", 0.0, 0.0, 0.3789], ["Ga", 0.1667, 0.3333, 0.3789], ["Ga", 0.3333, 0.6667, 0.3789], ["Ga", 0.3333, 0.1667, 0.3789], ["Ga", 0.5, 0.5, 0.3789], ["Ga", 0.6667, 0.8333, 0.3789], ["Ga", 0.5, 0.0, 0.3789], ["Ga", 0.6667, 0.3333, 0.3789], ["Ga", 0.8333, 0.6667, 0.3789], ["Ga", 0.8333, 0.1667, 0.3789], ["N", 0.1667, 0.6667, 0.3652], ["N", 0.3333, 1.0, 0.3652], ["N", 0.1667, 0.1667, 0.3652], ["N", 0.3333, 0.5, 0.3652], ["N", 0.5, 0.8333, 0.3652], ["N", 0.5, 0.3333, 0.3652], ["N", 0.6667, 0.6667, 0.3652], ["N", 0.8333, 1.0, 0.3652], ["N", 0.6667, 0.1667, 0.3652], ["N", 0.8333, 0.5, 0.3652], ["N", 0.0, 0.8333, 0.3652], ["N", 1.0, 0.3333, 0.3652], ["H", 0.3333, 1.0, 0.3433], ["H", 0.1667, 0.1667, 0.3433], ["H", 0.3333, 0.5, 0.3433], ["H", 0.5, 0.8333, 0.3433], ["H", 0.6667, 0.6667, 0.3433], ["H", 0.6667, 0.1667, 0.3433], ["H", 0.8333, 0.5, 0.3433], ["H", 0.0, 0.8333, 0.3433], ["H", 1.0, 0.3333, 0.3433], ["Ga", 0.9985, 0.4999, 0.9993], ["Ga", 0.1667, 0.8372, 0.9992], ["Ga", 0.0023, 0.006, 0.0], ["Ga", 0.1685, 0.3373, 0.0021], ["Ga", 0.3328, 0.6694, 0.001], ["Ga", 0.3322, 0.1679, 0.9999], ["Ga", 0.4966, 0.5052, 0.0011], ["Ga", 0.6718, 0.8405, 0.9991], ["Ga", 0.4973, 0.0019, 0.9999], ["Ga", 0.6653, 0.3376, 0.9984], ["Ga", 0.8328, 0.67, 0.9995], ["Ga", 0.8366, 0.1716, 0.9998], ["N", 0.1637, 0.669, 0.0131], ["N", 0.332, 0.0024, 0.0145], ["N", 0.1683, 0.1694, 0.0146], ["N", 0.3339, 0.5042, 0.0154], ["N", 0.5027, 0.8374, 0.013], ["N", 0.4985, 0.3366, 0.0131], ["N", 0.6666, 0.6712, 0.0134], ["N", 0.8357, 0.0055, 0.0144], ["N", 0.6671, 0.1712, 0.0121], ["N", 0.8322, 0.5026, 0.013], ["N", 0.9985, 0.8359, 0.0127], ["N", 0.0012, 0.3364, 0.0145], ["Ga", 0.1658, 0.6669, 0.0552], ["Ga", 0.333, 0.0003, 0.0557], ["Ga", 0.167, 0.1667, 0.0559], ["Ga", 0.3336, 0.5005, 0.0564], ["Ga", 0.501, 0.8341, 0.0552], ["Ga", 0.4997, 0.3334, 0.0552], ["Ga", 0.667, 0.6677, 0.0554], ["Ga", 0.8339, 0.0008, 0.0556], ["Ga", 0.6669, 0.1676, 0.0548], ["Ga", 0.8331, 0.5002, 0.055], ["Ga", 1.0, 0.8337, 0.0551], ["Ga", 1.0, 0.3336, 0.0558], ["N", 0.0, 0.5, 0.0694], ["N", 0.1667, 0.8333, 0.0694], ["N", 0.0, 0.0, 0.0694], ["N", 0.1667, 0.3333, 0.0694], ["N", 0.3333, 0.6667, 0.0694], ["N", 0.3333, 0.1667, 0.0694], ["N", 0.5, 0.5, 0.0694], ["N", 0.6667, 0.8333, 0.0694], ["N", 0.5, 0.0, 0.0694], ["N", 0.6667, 0.3333, 0.0694], ["N", 0.8333, 0.6667, 0.0694], ["N", 0.8333, 0.1667, 0.0694], ["Ga", 0.0, 0.5, 0.1114], ["Ga", 0.1667, 0.8333, 0.1114], ["Ga", 0.0, 0.0, 0.1114], ["Ga", 0.1667, 0.3333, 0.1114], ["Ga", 0.3333, 0.6667, 0.1114], ["Ga", 0.3333, 0.1667, 0.1114], ["Ga", 0.5, 0.5, 0.1114], ["Ga", 0.6667, 0.8333, 0.1114], ["Ga", 0.5, 0.0, 0.1114], ["Ga", 0.6667, 0.3333, 0.1114], ["Ga", 0.8333, 0.6667, 0.1114], ["Ga", 0.8333, 0.1667, 0.1114], ["N", 0.1667, 0.6667, 0.1251], ["N", 0.3333, 1.0, 0.1251], ["N", 0.1667, 0.1667, 0.1251], ["N", 0.3333, 0.5, 0.1251], ["N", 0.5, 0.8333, 0.1251], ["N", 0.5, 0.3333, 0.1251], ["N", 0.6667, 0.6667, 0.1251], ["N", 0.8333, 1.0, 0.1251], ["N", 0.6667, 0.1667, 0.1251], ["N", 0.8333, 0.5, 0.1251], ["N", 0.0, 0.8333, 0.1251], ["N", 1.0, 0.3333, 0.1251], ["Ga", 0.1667, 0.6667, 0.1671], ["Ga", 0.3333, 1.0, 0.1671], ["Ga", 0.1667, 0.1667, 0.1671], ["Ga", 0.3333, 0.5, 0.1671], ["Ga", 0.5, 0.8333, 0.1671], ["Ga", 0.5, 0.3333, 0.1671], ["Ga", 0.6667, 0.6667, 0.1671], ["Ga", 0.8333, 1.0, 0.1671], ["Ga", 0.6667, 0.1667, 0.1671], ["Ga", 0.8333, 0.5, 0.1671], ["Ga", 0.0, 0.8333, 0.1671], ["Ga", 1.0, 0.3333, 0.1671], ["N", 0.0, 0.5, 0.1808], ["N", 0.1667, 0.8333, 0.1808], ["N", 0.0, 0.0, 0.1808], ["N", 0.1667, 0.3333, 0.1808], ["N", 0.3333, 0.6667, 0.1808], ["N", 0.3333, 0.1667, 0.1808], ["N", 0.5, 0.5, 0.1808], ["N", 0.6667, 0.8333, 0.1808], ["N", 0.5, 0.0, 0.1808], ["N", 0.6667, 0.3333, 0.1808], ["N", 0.8333, 0.6667, 0.1808], ["N", 0.8333, 0.1667, 0.1808], ["Ga", 0.0, 0.5, 0.2228], ["Ga", 0.1667, 0.8333, 0.2228], ["Ga", 0.0, 0.0, 0.2228], ["Ga", 0.1667, 0.3333, 0.2228], ["Ga", 0.3333, 0.6667, 0.2228], ["Ga", 0.3333, 0.1667, 0.2228], ["Ga", 0.5, 0.5, 0.2228], ["Ga", 0.6667, 0.8333, 0.2228], ["Ga", 0.5, 0.0, 0.2228], ["Ga", 0.6667, 0.3333, 0.2228], ["Ga", 0.8333, 0.6667, 0.2228], ["Ga", 0.8333, 0.1667, 0.2228], ["N", 0.1667, 0.6667, 0.2365], ["N", 0.3333, 1.0, 0.2365], ["N", 0.1667, 0.1667, 0.2365], ["N", 0.3333, 0.5, 0.2365], ["N", 0.5, 0.8333, 0.2365], ["N", 0.5, 0.3333, 0.2365], ["N", 0.6667, 0.6667, 0.2365], ["N", 0.8333, 1.0, 0.2365], ["N", 0.6667, 0.1667, 0.2365], ["N", 0.8333, 0.5, 0.2365], ["N", 0.0, 0.8333, 0.2365], ["N", 1.0, 0.3333, 0.2365], ["H", 0.3333, 1.0, 0.2584], ["H", 0.1667, 0.1667, 0.2584], ["H", 0.3333, 0.5, 0.2584], ["H", 0.5, 0.8333, 0.2584], ["H", 0.6667, 0.6667, 0.2584], ["H", 0.6667, 0.1667, 0.2584], ["H", 0.8333, 0.5, 0.2584], ["H", 0.0, 0.8333, 0.2584], ["H", 1.0, 0.3333, 0.2584], ["O", 0.823, 0.6404, 0.6408], ["O", 0.1099, 0.7703, 0.7499], ["O", 0.5421, 0.1601, 0.7969], ["O", 0.2641, 0.0258, 0.7322], ["O", 0.8572, 0.1762, 0.96], ["O", 0.4133, 0.2822, 0.8237], ["Ta", 0.1714, 0.1373, 0.661], ["O", 0.1846, 0.0498, 0.9118], ["O", 0.1798, 0.8633, 0.9602], ["O", 0.1973, 0.3481, 0.9632], ["Ta", 0.6556, 0.1621, 0.8924], ["O", 0.1892, 0.1962, 0.8652], ["Ti", 0.9239, 0.2873, 0.8307], ["O", 0.344, 0.6039, 0.8124], ["O", 0.8149, 0.1669, 0.6391], ["Ti", 0.8221, 0.8519, 0.7258], ["Ta", 0.6143, 0.1608, 0.6682], ["O", 0.4855, 0.0248, 0.6379], ["Ta", 0.6129, 0.3158, 0.8244], ["Ti", 0.0683, 0.0175, 0.8761], ["Ti", 0.7318, 0.6053, 0.7891], ["O", 0.1591, 0.563, 0.7468], ["O", 0.0419, 0.4692, 0.8012], ["O", 0.922, 0.6758, 0.7999], ["O", 0.6111, 0.9036, 0.7918], ["O", 0.6011, 0.2381, 0.8607], ["O", 0.6775, 0.848, 0.6417], ["O", 0.0839, 0.4288, 0.6928], ["O", 0.8973, 0.1589, 0.8047], ["Ti", 0.7854, 0.0277, 0.779], ["O", 0.7969, 0.3379, 0.8216], ["O", 0.4633, 0.0013, 0.9616], ["O", 0.3187, 0.1927, 0.6373], ["O", 0.0182, 0.0445, 0.9609], ["O", 0.1181, 0.9093, 0.8547], ["O", 0.1284, 0.4061, 0.8467], ["Ti", 0.8525, 0.0189, 0.94], ["Ta", 0.772, 0.9669, 0.8749], ["Ta", 0.1837, 0.1977, 0.9353], ["O", 0.8436, 0.9675, 0.6943], ["O", 0.5037, 0.5258, 0.96], ["O", 0.5766, 0.253, 0.7386], ["Ta", 0.9588, 0.3206, 0.6619], ["O", 0.8148, 0.3161, 0.9097], ["Ti", 0.1903, 0.5864, 0.8316], ["O", 0.3241, 0.6442, 0.9628], ["O", 0.4416, 0.4906, 0.8579], ["O", 0.7376, 0.1241, 0.7551], ["Ti", 0.2935, 0.206, 0.793], ["Ti", 0.2735, 0.3482, 0.8432], ["O", 0.8912, 0.943, 0.9026], ["Ta", 0.0398, 0.5856, 0.7727], ["O", 0.2497, 0.232, 0.6973], ["Ti", 0.385, 0.2371, 0.7208], ["O", 0.8753, 0.9522, 0.7582], ["O", 0.6628, 0.677, 0.6859], ["Ta", 0.6506, 0.5156, 0.9419], ["O", 0.518, 0.4356, 0.7169], ["Ta", 0.68, 0.5385, 0.6657], ["O", 0.644, 0.3617, 0.9589], ["O", 0.2314, 0.7604, 0.6952], ["Ti", 0.3531, 0.8473, 0.6585], ["O", 0.7223, 0.8803, 0.9608], ["O", 0.3423, 0.2668, 0.7566], ["Ta", 0.3261, 0.9924, 0.9373], ["Ti", 0.6988, 0.4505, 0.7352], ["Ti", 0.9584, 0.3408, 0.9339], ["O", 0.9243, 0.9989, 0.8512], ["Ti", 0.5717, 0.1155, 0.7619], ["O", 0.5609, 0.9594, 0.6813], ["O", 0.1358, 0.4757, 0.9182], ["O", 0.8184, 0.1642, 0.8603], ["O", 0.2131, 0.8341, 0.6383], ["O", 0.194, 0.2768, 0.8071], ["O", 0.9565, 0.8101, 0.7121], ["O", 0.6437, 0.535, 0.9018], ["O", 0.459, 0.6117, 0.7597], ["O", 0.5066, 0.1348, 0.9136], ["O", 0.7523, 0.4795, 0.6978], ["Ta", 0.3077, 0.5239, 0.9332], ["O", 0.6586, 0.3216, 0.6428], ["O", 0.322, 0.3626, 0.9175], ["O", 0.4233, 0.6676, 0.9072], ["O", 0.3645, 0.7105, 0.642], ["O", 0.3157, 0.8645, 0.9084], ["O", 0.525, 0.4825, 0.6419], ["O", 0.9838, 0.4667, 0.6398], ["O", 0.5693, 0.9663, 0.8735], ["O", 0.7961, 0.2549, 0.6864], ["O", 0.0151, 0.0094, 0.6398], ["O", 0.9656, 0.4559, 0.9611], ["O", 0.8439, 0.7032, 0.8623], ["O", 0.1108, 0.2847, 0.6451], ["Ti", 0.2132, 0.5841, 0.7097], ["Ti", 0.5251, 0.6102, 0.7247], ["O", 0.6731, 0.5058, 0.8338], ["O", 0.7371, 0.0442, 0.9111], ["O", 0.3759, 0.5927, 0.7037], ["O", 0.6325, 0.8071, 0.7232], ["O", 0.0342, 0.601, 0.85], ["Ti", 0.6695, 0.8684, 0.6793], ["Ta", 0.1456, 0.8712, 0.7105], ["Ta", 0.9871, 0.7301, 0.8403], ["O", 0.0255, 0.2009, 0.9198], ["O", 0.4179, 0.9413, 0.759], ["O", 0.6421, 0.426, 0.7819], ["O", 0.3042, 0.7233, 0.8566], ["O", 0.3146, 0.1559, 0.9597], ["O", 0.1896, 0.7408, 0.7995], ["Ti", 0.4102, 0.8034, 0.8868], ["O", 0.6441, 0.6879, 0.8055], ["O", 0.4846, 0.1761, 0.689], ["O", 0.8063, 0.6558, 0.9594], ["O", 0.1784, 0.9801, 0.6779], ["Ti", 0.2498, 0.8945, 0.7746], ["Ti", 0.6279, 0.5966, 0.8652], ["Ti", 0.5026, 0.7097, 0.7928], ["O", 0.8721, 0.4938, 0.7519], ["O", 0.2119, 0.0142, 0.7927], ["O", 0.7241, 0.6407, 0.7476], ["O", 0.6471, 0.7755, 0.8662]]}, "structure_after_r2scan": {"lattice_angstrom": [[9.567, 5.524, 0.0], [-9.567, 5.524, 0.0], [0.0, 0.0, 46.633]], "sites_fractional": [["Ga", 0.9969, 0.4956, 0.6007], ["Ga", 0.1686, 0.8311, 0.6012], ["Ga", 0.997, 0.9961, 0.6013], ["Ga", 0.1585, 0.3241, 0.6035], ["Ga", 0.3343, 0.6666, 0.6028], ["Ga", 0.3323, 0.1653, 0.5989], ["Ga", 0.5002, 0.4948, 0.6033], ["Ga", 0.6658, 0.8317, 0.603], ["Ga", 0.4983, 0.0004, 0.5989], ["Ga", 0.6645, 0.329, 0.6032], ["Ga", 0.8314, 0.663, 0.6016], ["Ga", 0.8282, 0.1604, 0.6003], ["N", 0.1657, 0.6615, 0.5882], ["N", 0.3304, 0.9986, 0.5864], ["N", 0.1634, 0.1649, 0.5872], ["N", 0.3299, 0.4945, 0.591], ["N", 0.4999, 0.8319, 0.5878], ["N", 0.5012, 0.3315, 0.5876], ["N", 0.6644, 0.6642, 0.5887], ["N", 0.8312, 0.9956, 0.5877], ["N", 0.6655, 0.1667, 0.587], ["N", 0.8305, 0.4957, 0.5882], ["N", 0.9995, 0.829, 0.5887], ["N", 0.9984, 0.329, 0.5878], ["Ga", 0.1669, 0.666, 0.5462], ["Ga", 0.3328, 0.9998, 0.5452], ["Ga", 0.1658, 0.1669, 0.5458], ["Ga", 0.3327, 0.4988, 0.5473], ["Ga", 0.5005, 0.8329, 0.5461], ["Ga", 0.5012, 0.3338, 0.5461], ["Ga", 0.6663, 0.6666, 0.5466], ["Ga", 0.8328, 0.9991, 0.546], ["Ga", 0.6668, 0.1676, 0.5456], ["Ga", 0.8325, 0.4991, 0.5462], ["Ga", 1.0, 0.8327, 0.5463], ["Ga", 0.0004, 0.3327, 0.546], ["N", 0.0, 0.5, 0.5322], ["N", 0.1667, 0.8333, 0.5322], ["N", 0.0, 0.0, 0.5322], ["N", 0.1667, 0.3333, 0.5322], ["N", 0.3333, 0.6667, 0.5322], ["N", 0.3333, 0.1667, 0.5322], ["N", 0.5, 0.5, 0.5322], ["N", 0.6667, 0.8333, 0.5322], ["N", 0.5, 0.0, 0.5322], ["N", 0.6667, 0.3333, 0.5322], ["N", 0.8333, 0.6667, 0.5322], ["N", 0.8333, 0.1667, 0.5322], ["Ga", 0.0, 0.5, 0.4903], ["Ga", 0.1667, 0.8333, 0.4903], ["Ga", 0.0, 0.0, 0.4903], ["Ga", 0.1667, 0.3333, 0.4903], ["Ga", 0.3333, 0.6667, 0.4903], ["Ga", 0.3333, 0.1667, 0.4903], ["Ga", 0.5, 0.5, 0.4903], ["Ga", 0.6667, 0.8333, 0.4903], ["Ga", 0.5, 0.0, 0.4903], ["Ga", 0.6667, 0.3333, 0.4903], ["Ga", 0.8333, 0.6667, 0.4903], ["Ga", 0.8333, 0.1667, 0.4903], ["N", 0.1667, 0.6667, 0.4765], ["N", 0.3333, 1.0, 0.4765], ["N", 0.1667, 0.1667, 0.4765], ["N", 0.3333, 0.5, 0.4765], ["N", 0.5, 0.8333, 0.4765], ["N", 0.5, 0.3333, 0.4765], ["N", 0.6667, 0.6667, 0.4765], ["N", 0.8333, 1.0, 0.4765], ["N", 0.6667, 0.1667, 0.4765], ["N", 0.8333, 0.5, 0.4765], ["N", 0.0, 0.8333, 0.4765], ["N", 1.0, 0.3333, 0.4765], ["Ga", 0.1667, 0.6667, 0.4346], ["Ga", 0.3333, 1.0, 0.4346], ["Ga", 0.1667, 0.1667, 0.4346], ["Ga", 0.3333, 0.5, 0.4346], ["Ga", 0.5, 0.8333, 0.4346], ["Ga", 0.5, 0.3333, 0.4346], ["Ga", 0.6667, 0.6667, 0.4346], ["Ga", 0.8333, 1.0, 0.4346], ["Ga", 0.6667, 0.1667, 0.4346], ["Ga", 0.8333, 0.5, 0.4346], ["Ga", 0.0, 0.8333, 0.4346], ["Ga", 1.0, 0.3333, 0.4346], ["N", 0.0, 0.5, 0.4209], ["N", 0.1667, 0.8333, 0.4209], ["N", 0.0, 0.0, 0.4209], ["N", 0.1667, 0.3333, 0.4209], ["N", 0.3333, 0.6667, 0.4209], ["N", 0.3333, 0.1667, 0.4209], ["N", 0.5, 0.5, 0.4209], ["N", 0.6667, 0.8333, 0.4209], ["N", 0.5, 0.0, 0.4209], ["N", 0.6667, 0.3333, 0.4209], ["N", 0.8333, 0.6667, 0.4209], ["N", 0.8333, 0.1667, 0.4209], ["Ga", 0.0, 0.5, 0.3789], ["Ga", 0.1667, 0.8333, 0.3789], ["Ga", 0.0, 0.0, 0.3789], ["Ga", 0.1667, 0.3333, 0.3789], ["Ga", 0.3333, 0.6667, 0.3789], ["Ga", 0.3333, 0.1667, 0.3789], ["Ga", 0.5, 0.5, 0.3789], ["Ga", 0.6667, 0.8333, 0.3789], ["Ga", 0.5, 0.0, 0.3789], ["Ga", 0.6667, 0.3333, 0.3789], ["Ga", 0.8333, 0.6667, 0.3789], ["Ga", 0.8333, 0.1667, 0.3789], ["N", 0.1667, 0.6667, 0.3652], ["N", 0.3333, 1.0, 0.3652], ["N", 0.1667, 0.1667, 0.3652], ["N", 0.3333, 0.5, 0.3652], ["N", 0.5, 0.8333, 0.3652], ["N", 0.5, 0.3333, 0.3652], ["N", 0.6667, 0.6667, 0.3652], ["N", 0.8333, 1.0, 0.3652], ["N", 0.6667, 0.1667, 0.3652], ["N", 0.8333, 0.5, 0.3652], ["N", 0.0, 0.8333, 0.3652], ["N", 1.0, 0.3333, 0.3652], ["H", 0.3333, 1.0, 0.3433], ["H", 0.1667, 0.1667, 0.3433], ["H", 0.3333, 0.5, 0.3433], ["H", 0.5, 0.8333, 0.3433], ["H", 0.6667, 0.6667, 0.3433], ["H", 0.6667, 0.1667, 0.3433], ["H", 0.8333, 0.5, 0.3433], ["H", 0.0, 0.8333, 0.3433], ["H", 1.0, 0.3333, 0.3433], ["Ga", 0.0004, 0.4993, 0.9993], ["Ga", 0.1685, 0.8367, 0.9994], ["Ga", 0.0041, 0.006, 0.0002], ["Ga", 0.1712, 0.3369, 0.0022], ["Ga", 0.3343, 0.6687, 0.0013], ["Ga", 0.3339, 0.1673, 0.0001], ["Ga", 0.4989, 0.5051, 0.0009], ["Ga", 0.6736, 0.8404, 0.9991], ["Ga", 0.499, 0.0018, 0.0003], ["Ga", 0.6671, 0.3378, 0.9984], ["Ga", 0.8341, 0.6696, 0.9995], ["Ga", 0.8389, 0.1714, 0.9997], ["N", 0.1654, 0.6684, 0.0132], ["N", 0.3335, 0.0022, 0.0147], ["N", 0.1703, 0.1691, 0.0147], ["N", 0.3363, 0.5039, 0.0154], ["N", 0.5044, 0.837, 0.0131], ["N", 0.5004, 0.3367, 0.013], ["N", 0.6683, 0.6711, 0.0134], ["N", 0.8377, 0.0056, 0.0144], ["N", 0.6694, 0.1716, 0.012], ["N", 0.8342, 0.5025, 0.0129], ["N", 0.0002, 0.8357, 0.0127], ["N", 0.0036, 0.3361, 0.0144], ["Ga", 0.1659, 0.6668, 0.0552], ["Ga", 0.3331, 0.0002, 0.0558], ["Ga", 0.1672, 0.1667, 0.056], ["Ga", 0.3339, 0.5004, 0.0565], ["Ga", 0.5012, 0.834, 0.0552], ["Ga", 0.4999, 0.3335, 0.0552], ["Ga", 0.6671, 0.6677, 0.0553], ["Ga", 0.834, 0.0009, 0.0556], ["Ga", 0.6673, 0.1677, 0.0548], ["Ga", 0.8334, 0.5003, 0.055], ["Ga", 0.0, 0.8337, 0.0551], ["Ga", 0.0003, 0.3336, 0.0558], ["N", 0.0, 0.5, 0.0694], ["N", 0.1667, 0.8333, 0.0694], ["N", 0.0, 0.0, 0.0694], ["N", 0.1667, 0.3333, 0.0694], ["N", 0.3333, 0.6667, 0.0694], ["N", 0.3333, 0.1667, 0.0694], ["N", 0.5, 0.5, 0.0694], ["N", 0.6667, 0.8333, 0.0694], ["N", 0.5, 0.0, 0.0694], ["N", 0.6667, 0.3333, 0.0694], ["N", 0.8333, 0.6667, 0.0694], ["N", 0.8333, 0.1667, 0.0694], ["Ga", 0.0, 0.5, 0.1114], ["Ga", 0.1667, 0.8333, 0.1114], ["Ga", 0.0, 0.0, 0.1114], ["Ga", 0.1667, 0.3333, 0.1114], ["Ga", 0.3333, 0.6667, 0.1114], ["Ga", 0.3333, 0.1667, 0.1114], ["Ga", 0.5, 0.5, 0.1114], ["Ga", 0.6667, 0.8333, 0.1114], ["Ga", 0.5, 0.0, 0.1114], ["Ga", 0.6667, 0.3333, 0.1114], ["Ga", 0.8333, 0.6667, 0.1114], ["Ga", 0.8333, 0.1667, 0.1114], ["N", 0.1667, 0.6667, 0.1251], ["N", 0.3333, 1.0, 0.1251], ["N", 0.1667, 0.1667, 0.1251], ["N", 0.3333, 0.5, 0.1251], ["N", 0.5, 0.8333, 0.1251], ["N", 0.5, 0.3333, 0.1251], ["N", 0.6667, 0.6667, 0.1251], ["N", 0.8333, 1.0, 0.1251], ["N", 0.6667, 0.1667, 0.1251], ["N", 0.8333, 0.5, 0.1251], ["N", 0.0, 0.8333, 0.1251], ["N", 1.0, 0.3333, 0.1251], ["Ga", 0.1667, 0.6667, 0.1671], ["Ga", 0.3333, 1.0, 0.1671], ["Ga", 0.1667, 0.1667, 0.1671], ["Ga", 0.3333, 0.5, 0.1671], ["Ga", 0.5, 0.8333, 0.1671], ["Ga", 0.5, 0.3333, 0.1671], ["Ga", 0.6667, 0.6667, 0.1671], ["Ga", 0.8333, 1.0, 0.1671], ["Ga", 0.6667, 0.1667, 0.1671], ["Ga", 0.8333, 0.5, 0.1671], ["Ga", 0.0, 0.8333, 0.1671], ["Ga", 1.0, 0.3333, 0.1671], ["N", 0.0, 0.5, 0.1808], ["N", 0.1667, 0.8333, 0.1808], ["N", 0.0, 0.0, 0.1808], ["N", 0.1667, 0.3333, 0.1808], ["N", 0.3333, 0.6667, 0.1808], ["N", 0.3333, 0.1667, 0.1808], ["N", 0.5, 0.5, 0.1808], ["N", 0.6667, 0.8333, 0.1808], ["N", 0.5, 0.0, 0.1808], ["N", 0.6667, 0.3333, 0.1808], ["N", 0.8333, 0.6667, 0.1808], ["N", 0.8333, 0.1667, 0.1808], ["Ga", 0.0, 0.5, 0.2228], ["Ga", 0.1667, 0.8333, 0.2228], ["Ga", 0.0, 0.0, 0.2228], ["Ga", 0.1667, 0.3333, 0.2228], ["Ga", 0.3333, 0.6667, 0.2228], ["Ga", 0.3333, 0.1667, 0.2228], ["Ga", 0.5, 0.5, 0.2228], ["Ga", 0.6667, 0.8333, 0.2228], ["Ga", 0.5, 0.0, 0.2228], ["Ga", 0.6667, 0.3333, 0.2228], ["Ga", 0.8333, 0.6667, 0.2228], ["Ga", 0.8333, 0.1667, 0.2228], ["N", 0.1667, 0.6667, 0.2365], ["N", 0.3333, 1.0, 0.2365], ["N", 0.1667, 0.1667, 0.2365], ["N", 0.3333, 0.5, 0.2365], ["N", 0.5, 0.8333, 0.2365], ["N", 0.5, 0.3333, 0.2365], ["N", 0.6667, 0.6667, 0.2365], ["N", 0.8333, 1.0, 0.2365], ["N", 0.6667, 0.1667, 0.2365], ["N", 0.8333, 0.5, 0.2365], ["N", 0.0, 0.8333, 0.2365], ["N", 1.0, 0.3333, 0.2365], ["H", 0.3333, 1.0, 0.2584], ["H", 0.1667, 0.1667, 0.2584], ["H", 0.3333, 0.5, 0.2584], ["H", 0.5, 0.8333, 0.2584], ["H", 0.6667, 0.6667, 0.2584], ["H", 0.6667, 0.1667, 0.2584], ["H", 0.8333, 0.5, 0.2584], ["H", 0.0, 0.8333, 0.2584], ["H", 1.0, 0.3333, 0.2584], ["O", 0.8217, 0.6347, 0.6411], ["O", 0.1152, 0.7656, 0.7516], ["O", 0.5336, 0.1436, 0.7967], ["O", 0.2685, 0.0194, 0.7322], ["O", 0.8646, 0.1751, 0.9602], ["O", 0.4137, 0.2705, 0.8244], ["Ta", 0.1694, 0.1293, 0.6614], ["O", 0.1906, 0.0435, 0.9127], ["O", 0.1828, 0.8587, 0.9604], ["O", 0.2056, 0.3448, 0.9635], ["Ta", 0.6617, 0.1566, 0.8924], ["O", 0.198, 0.1887, 0.8666], ["Ti", 0.9289, 0.2788, 0.8302], ["O", 0.3445, 0.6155, 0.8106], ["O", 0.8133, 0.1661, 0.6393], ["Ti", 0.8221, 0.8378, 0.7264], ["Ta", 0.6196, 0.153, 0.6684], ["O", 0.4912, 0.0177, 0.6381], ["Ta", 0.6144, 0.302, 0.8238], ["Ti", 0.0748, 0.0075, 0.8762], ["Ti", 0.7252, 0.589, 0.7901], ["O", 0.162, 0.5596, 0.7474], ["O", 0.0443, 0.4642, 0.8016], ["O", 0.9169, 0.6577, 0.7986], ["O", 0.6216, 0.8979, 0.7918], ["O", 0.6056, 0.2293, 0.8605], ["O", 0.6781, 0.8411, 0.642], ["O", 0.0827, 0.4239, 0.6934], ["O", 0.9054, 0.1488, 0.8048], ["Ti", 0.7913, 0.0239, 0.7783], ["O", 0.7954, 0.3201, 0.8198], ["O", 0.4662, 0.9988, 0.962], ["O", 0.3166, 0.18, 0.638], ["O", 0.0227, 0.0414, 0.961], ["O", 0.1284, 0.9021, 0.8553], ["O", 0.1353, 0.3982, 0.8466], ["Ti", 0.8585, 0.0162, 0.9401], ["Ta", 0.7801, 0.9625, 0.8751], ["Ta", 0.1894, 0.194, 0.9352], ["O", 0.8451, 0.9535, 0.6947], ["O", 0.5078, 0.5253, 0.9597], ["O", 0.5731, 0.2413, 0.7389], ["Ta", 0.9618, 0.3187, 0.662], ["O", 0.8191, 0.3117, 0.91], ["Ti", 0.192, 0.5782, 0.8332], ["O", 0.3258, 0.6387, 0.9633], ["O", 0.4484, 0.4869, 0.857], ["O", 0.7379, 0.1199, 0.7556], ["Ti", 0.2966, 0.2012, 0.793], ["Ti", 0.282, 0.3384, 0.8441], ["O", 0.898, 0.9379, 0.9032], ["Ta", 0.0361, 0.5771, 0.773], ["O", 0.2479, 0.2235, 0.6975], ["Ti", 0.3837, 0.2258, 0.721], ["O", 0.8769, 0.9427, 0.7581], ["O", 0.6613, 0.6639, 0.6864], ["Ta", 0.6548, 0.5154, 0.9412], ["O", 0.5174, 0.4237, 0.7169], ["Ta", 0.6783, 0.5251, 0.6651], ["O", 0.6479, 0.3635, 0.9589], ["O", 0.235, 0.7554, 0.6958], ["Ti", 0.3565, 0.8427, 0.6587], ["O", 0.7261, 0.8796, 0.9611], ["O", 0.3424, 0.2605, 0.7563], ["Ta", 0.3286, 0.987, 0.9375], ["Ti", 0.697, 0.4399, 0.7351], ["Ti", 0.9644, 0.339, 0.9339], ["O", 0.9342, 0.9942, 0.8517], ["Ti", 0.5672, 0.1018, 0.7617], ["O", 0.5662, 0.9531, 0.6819], ["O", 0.1436, 0.4717, 0.9184], ["O", 0.8262, 0.1596, 0.8603], ["O", 0.2179, 0.8348, 0.6388], ["O", 0.2001, 0.2734, 0.8076], ["O", 0.9568, 0.7939, 0.7142], ["O", 0.6548, 0.5366, 0.9005], ["O", 0.4591, 0.5981, 0.7595], ["O", 0.5131, 0.1284, 0.9137], ["O", 0.7525, 0.4712, 0.6979], ["Ta", 0.3151, 0.5207, 0.9339], ["O", 0.6594, 0.3202, 0.6436], ["O", 0.3287, 0.3589, 0.9176], ["O", 0.4369, 0.6674, 0.9088], ["O", 0.3638, 0.7044, 0.6421], ["O", 0.3195, 0.8561, 0.9095], ["O", 0.523, 0.4778, 0.6419], ["O", 0.9876, 0.4662, 0.6403], ["O", 0.5764, 0.9591, 0.8742], ["O", 0.7991, 0.2493, 0.6871], ["O", 0.0116, 0.0047, 0.6402], ["O", 0.9717, 0.4544, 0.9611], ["O", 0.8517, 0.6989, 0.8572], ["O", 0.1106, 0.2808, 0.6452], ["Ti", 0.2138, 0.5783, 0.7103], ["Ti", 0.5241, 0.5985, 0.7243], ["O", 0.6735, 0.4908, 0.8332], ["O", 0.7458, 0.0418, 0.9112], ["O", 0.3753, 0.5855, 0.7039], ["O", 0.6335, 0.7966, 0.7236], ["O", 0.0345, 0.5901, 0.8508], ["Ti", 0.6711, 0.857, 0.6797], ["Ta", 0.1474, 0.8625, 0.7114], ["Ta", 0.0035, 0.7265, 0.8378], ["O", 0.0309, 0.1983, 0.9201], ["O", 0.4146, 0.9239, 0.7608], ["O", 0.6368, 0.4103, 0.7819], ["O", 0.3066, 0.7067, 0.8592], ["O", 0.3183, 0.1522, 0.96], ["O", 0.1759, 0.7381, 0.8034], ["Ti", 0.4173, 0.7981, 0.8882], ["O", 0.6346, 0.6694, 0.8069], ["O", 0.4872, 0.1645, 0.689], ["O", 0.807, 0.6548, 0.9594], ["O", 0.168, 0.9696, 0.6791], ["Ti", 0.25, 0.8874, 0.7771], ["Ti", 0.6381, 0.5931, 0.8639], ["Ti", 0.5051, 0.704, 0.7917], ["O", 0.8712, 0.4805, 0.7522], ["O", 0.2079, 0.0087, 0.7931], ["O", 0.7213, 0.627, 0.7481], ["O", 0.6579, 0.7713, 0.8666]]}, "definitions": "The barrier for holes is the channel's valence edge less the insulator's, and that for electrons is the insulator's conduction edge less the channel's. By our own rule, the glass's valence edge passes over one filled level for every 20 anions, which in oxides usually puts it 0.2 to 0.7 eV under the highest, and with nitrogen can put it further. Its conduction edge passes over up to as many empty levels that are spread over fewer than ten atoms.", "run_times": ["r²SCAN and HSE06 on the channel's crystal (4 atoms): 11 s on 16 vCPUs (Intel Xeon).", "melt, quench and vibrations of the glass with PET-MAD, 6 runs (96 atoms): 2,387 to 5,076 s each on 4 vCPUs (AMD EPYC).", "r²SCAN relaxation of the glass in the DFT code, 6 runs (96 atoms): 138 to 1,057 s each on 16 vCPUs (AMD EPYC, Intel Xeon).", "levels of the glass in the DFT code, once with HSE06 and twice with dielectric-dependent PBE0, 6 runs (96 atoms): 223 to 655 s each on 16 vCPUs (AMD EPYC, Intel Xeon).", "melt and quench of the insulator on the channel with PET-MAD, 10 runs (289 atoms): 790 to 1,932 s each on 16 vCPUs (AMD EPYC, Intel Xeon).", "r²SCAN relaxation of the stack in the DFT code, 10 runs (379 atoms): 419 to 1,369 s each on 16 vCPUs (AMD EPYC, Intel Xeon)."]}